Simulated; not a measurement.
{"formula": "Ca2Rh2As", "space_group": "C2/c", "property": "orbital make-up of the electronic states", "method": {"name": "r²SCAN, with Löwdin's projections of the states", "program": "our DFT code", "known_error": "In our tests on 61 crystals, our DFT code and VASP agreed within 0.05 eV on a centre and 1 point on a share nine times in ten, but another choice of orbitals often changes a share by 10 to 60% of itself, and typically moves a centre by 0.1 eV, or by 0.3 for an early metal's d and 0.7 for a metal's p."}, "notes": ["Our DFT code projects the states on free atoms' orbitals, made orthogonal by Löwdin's method, and our own script averages over energy, so counts and shares are approximate.", "A shell's centre is the mean energy of the middle 80% of its filled states, over all its element's atoms, and its marks are the means around their 10% and 90% points. Its count includes its share of the bonds, so a formally empty shell has one too.", "Energies are from the Fermi level, and states are counted down to −12 eV, or −17 for As 4s and As 4p. A shell may have gaps between its marks, so its centre is a mean and needn't be a level. Weight in a distant band can pull a mark far out, and the centre too.", "Densities of states are of both spins, and are converged to about 5%, except beside narrow peaks and in dips. Those at the Fermi level are averaged over about 0.1 eV, so beside a steep edge they take in its tail.", "The rest of the states lies in shells that aren't named, such as most elements' outer s, or in no orbital, as between the atoms. Most metals' empty p shells aren't projected on, so their neighbours' counts and shares take in part of that weight.", "The empty d shell of Ca is projected on for the shares, and not for the counts.", "The d shell of Ca is wide enough to take in part of the neighbours' states, so its weight at the Fermi level can be too high."], "values": {"filled_shells": {"Rh 4d": {"electrons_per_atom": 8.7, "centre_eV": -2.19, "lower_mark_eV": -4.1, "upper_mark_eV": -0.9}, "As 4s": {"electrons_per_atom": 1.7, "centre_eV": -11.76, "lower_mark_eV": -12.1, "upper_mark_eV": -6.1}, "As 4p": {"electrons_per_atom": 3.8, "centre_eV": -4.13, "lower_mark_eV": -5.4, "upper_mark_eV": -1.0}}, "states_at_the_fermi_level_per_eV_per_atom": 0.19, "mean_states_per_eV_per_atom_in_ranges_from_the_fermi_level": {"−1.5 to 0 eV": 0.73, "−0.3 to 0 eV": 0.29, "0 to 0.3 eV": 0.19, "0 to 1.5 eV": 0.47}, "shares_at_the_fermi_level_percent": {"Rh 4d": 37, "Ca 3d": 18, "As 4p": 16, "As 4s": 2, "the rest": 27}, "states_at_the_fermi_level_per_eV_per_atom_of_its_element": {"Ca 3d": 0.087, "Rh 4d": 0.17, "As 4s": 0.023, "As 4p": 0.15}}, "structure": {"cell": {"a": 9.7, "b": 5.642, "c": 7.59, "beta": 101.94}, "sites": [["Ca", "8f", 0.149, 0.1335, 0.1485], ["Rh", "8f", 0.1263, 0.3649, 0.5029], ["As", "4e", 0, 0.6069, 0.25]], "relaxed_in": "r²SCAN", "starting_structure": "a calculated one from the Open Quantum Materials Database"}, "ground_state": {"method": "r²SCAN", "program": "our DFT code", "energy_above_hull_meV_per_atom": 56, "magnetic_order": "none"}, "notes_on_the_results": {"notes": ["Within 1.5 eV of the Fermi level the density of states, per eV and atom and averaged over about 0.1 eV, is highest (1.10) at −1.00 eV. Within 1.5 eV of the Fermi level it is lowest (0.17) at +0.05 eV."]}, "run_times": {"this_property": ["Our DFT code, r²SCAN single point with density of states, 2 runs (10 atoms, 320 k-points, 1,764-point k-mesh for the density of states): 39 to 44 s each on 16 vCPUs (AMD EPYC).", "Of these, the runs added for the analysis of the shells (methods run: r²SCAN) used 12 vCPU-minutes.", "Of these, the runs added for the analysis of the Fermi level (methods run: r²SCAN) used 10 vCPU-minutes.", "A calculation may also rest on runs that weren't added for it."]}}